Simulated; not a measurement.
{"formula": "Ba4Ir3O10", "space_group": "Cmce", "property": "a calculation that gave no result", "of": {"calculation": "the phonons' Boltzmann equation", "settings": {"functional": "r2SCAN", "temperature": 300, "grain": 100}}, "method": {"name": "the phonons' Boltzmann equation, for the crystal as relaxed in r²SCAN", "program": "dft"}, "notes": ["The remaining notes are on the crystal's structure and ground state.", "Without a U, r²SCAN can turn an insulating oxide or halide with moments into a metal.", "r²SCAN can give a metal moments that are too large, or that the real one lacks, and can choose the wrong order."], "caution": "The crystal's structure or ground state is in some doubt; see the notes after the results.", "structure": {"cell": {"a": 5.775, "b": 13.263, "c": 13.263}, "sites": [["Ba", "8f", 0, 0.0392, 0.3606], ["Ba", "8f", 0, 0.2425, 0.1197], ["Ir", "4a", 0, 0, 0], ["Ir", "8f", 0, 0.121, 0.8514], ["O", "8e", 0.25, 0.3925, 0.25], ["O", "8f", 0, 0.0393, 0.1484], ["O", "8f", 0, 0.2309, 0.339], ["O", "16g", 0.2292, 0.1125, 0.9671]], "relaxed_in": "r²SCAN", "starting_structure": "a measured one from the Crystallography Open Database"}, "ground_state": {"method": "r²SCAN", "program": "dft", "energy_above_hull_meV_per_atom": 0, "magnetic_order": "ferromagnetic", "kind_of_order_is_decided_in_this_method": false}, "notes_on_the_results": {"notes": ["The conductivity isn't settled, since in 2 of the first 2 pairs of displaced supercells the electrons settled with other magnetic moments than the crystal's at rest. The supercells have other k-points and another smearing than the ground state, which can change a metal's moments too.", "The remaining notes are on the crystal's structure and ground state.", "The magnetic order is undecided, since the lowest states are too close to rank with confidence.", "Spin–orbit coupling takes the ground state's density of states at the Fermi level from 0.07 to 0.32 per eV per atom.", "Spin–orbit coupling takes the ground state's largest spin moment from 0.21 to 0.11 μB."]}, "run_times": {"this_calculation": ["Drawing of randomly displaced supercells: 2 s on 4 vCPUs (AMD EPYC).", "r²SCAN single point, 4 runs (spin-polarised): from 2.8 min (102 atoms, 18 k-points) to 7.5 min (170 atoms, 12 k-points) on 16 vCPUs (AMD EPYC), summing to 22 min.", "Together these used 5.8 vCPU-hours."]}}